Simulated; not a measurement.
{"material": "amorphous Hf₇₆Ti₂₄ oxide", "family": "optical oxide films and glasses", "design": {"base": "Hf", "second": "Ti", "second_percent": 24, "third": null, "third_percent": 0, "fourth": null, "fourth_percent": 0}, "nominal_atomic_percent": {"Hf": 25.33, "O": 66.67, "Ti": 8.0}, "method": "The learned potential PET-MAD-S 1.6 cooled 6 melts of about 100 atoms (starting temperature 4100 to 4500 K) at 90 to 99 K/ps, with its pressure corrected to DFT's, to 45% of their starting temperature, and then to 300 K in a few ps. r²SCAN+rVV10 then relaxed each glass's atoms and volume at 0 K. Springs kept the hot anions from pairing. So fast a quench leaves more disorder than a real glass has, and the composition may really crystallise or unmix. VASP then calculated the cells in r²SCAN+rVV10 at one k-point, without spin. A learned potential proposes how the ions follow a strain or a field, and directions in which it slides are pinned. That can leave one cell's modulus a fifth too high. The moduli are Voigt's averages, an upper bound. Neighbours are counted within 1.32 times the cation's usual distance to its three nearest anions, and their means are over the cations. The mean bond length averages each kind of bond's median. The formation energy is from the elements' crystals and molecules, with no correction. The electrons' responses are plain r²SCAN's. The spectrum is of independent electrons on a finer mesh, with the empty bands raised by HSE06's shift. Tauc's line is fitted where α is 30,000 to 200,000 per cm, and no gap is given where it ends well below the cells' lowest transitions. The index is at 633 nm, from ε∞ in a finite field, with that spectrum's dispersion.", "check_against_measurements": {"summary": "Against measurements on dense films and bulk glasses of oxides and oxynitrides, this method's mean error, and its root-mean-square error in a change, were: density 1% low and 5% (45 cases); Young's modulus 18% low and 21% (29 cases); index 1% high and 3% (34 cases); dielectric constant κ 3% low and 37% (76 cases); Tauc gap 13% low and 23% (31 cases, and 1 with no value). Over amorphous materials of all sorts, they were 1% high and 2% for 50 bond lengths, and 1% high and 13% for 53 coordination numbers. No formation energy or thermal conductivity was compared.", "properties": {"density": {"bar": "met", "least_change_taken_as_resolved": "12%"}, "Young's modulus": {"bar": "missed, with an error in a change of 21% (23% among films), against a bar of 11% and 64% for predicting no change", "least_change_taken_as_resolved": "26%"}, "refractive index": {"bar": "missed, with an error in a change of 4.1% among films, against a bar of 3.5% and 19% for predicting no change", "least_change_taken_as_resolved": "7%"}, "dielectric constant κ": {"bar": "missed, with an error in a change of 37% (45% among films), against a bar of 15% and 90% for predicting no change", "least_change_taken_as_resolved": "57%"}, "Tauc gap": {"bar": "missed, with an error in a change of 23%, against a bar of 9% and 39% for predicting no change", "least_change_taken_as_resolved": "26%"}, "mean bond length": {"bar": "missed, with an error in a change of 2.7% among films, against a bar of 2% and 22% for predicting no change", "least_change_taken_as_resolved": "4%"}, "mean coordination number": {"bar": "missed, with an error in a change of 13% (15% among films), against a bar of 10% and 69% for predicting no change", "least_change_taken_as_resolved": "17%"}}}, "density_g_per_cm3": {"mean": 8.225, "standard_error": 0.068, "cells": 6}, "youngs_modulus_gpa": {"mean": 143.642, "standard_error": 3.577, "cells": 6}, "refractive_index": {"mean": 2.163, "standard_error": 0.013, "cells": 4}, "static_dielectric_constant": {"mean": 20.409, "standard_error": 1.229, "cells": 4}, "tauc_gap_ev": {"mean": 4.332, "standard_error": 0.11, "cells": 4}, "mean_coordination": {"mean": 6.296, "standard_error": 0.055, "cells": 6}, "mean_bond_length_angstrom": {"mean": 2.075, "standard_error": 0.002, "cells": 6}, "formation_energy_ev_per_atom": {"mean": -3.632, "standard_error": 0.005, "cells": 6}, "neighbours": {"Hf": {"O": {"number": 6.55, "median_distance_angstrom": 2.111}}, "O": {"Hf": {"number": 2.485, "median_distance_angstrom": 2.111}, "Ti": {"number": 0.663, "median_distance_angstrom": 1.938}}, "Ti": {"O": {"number": 5.5, "median_distance_angstrom": 1.938}}}, "spectrum": {"note": "Near and below the gap it includes the defect states that so fast a quench leaves.", "photon_energy_ev": [3.3, 3.8, 4.3, 4.8, 5.3, 5.8, 6.3, 6.8, 7.3], "epsilon_2": [0.0, 0.0, 0.015, 0.334, 1.244, 2.052, 2.67, 3.079, 3.989]}, "notes_on_the_results": {"remarks": ["HSE06's highest filled and lowest empty levels at Γ, which may be a defect's, lie 4.43, 4.65, 4.22, 3.95 eV apart in the cells. It puts the six levels on each side of the gap 1.24 eV further apart, on average, than r²SCAN does.", "Tauc's line is fitted to the cells' mean r²SCAN spectrum of independent electrons, raised by that much, where α is 30,000 to 200,000 cm⁻¹. α first reaches 10,000 cm⁻¹ at 4.55 eV and 100,000 cm⁻¹ at 5.20 eV.", "The cells' own indices are 2.149, 2.144, 2.157, 2.202, and those cells' mean density is 8.249 g/cm³."]}, "run_times": ["melt and quench on the learned potential PET-MAD-S 1.6, 6 runs (99 to 102 atoms): 7,984 to 8,652 s each on 4 vCPUs (AMD EPYC).", "r²SCAN+rVV10 relaxation in VASP, 6 runs (99 to 102 atoms): 374 to 1,021 s each on 16 vCPUs (AMD EPYC, Intel Xeon).", "r²SCAN response to a field in VASP, 4 runs (99 to 102 atoms): 956 to 2,204 s each on 16 vCPUs (AMD EPYC, Intel Xeon).", "r²SCAN+rVV10 force constants in VASP, 4 runs (99 to 102 atoms): 740 to 1,747 s each on 16 vCPUs (AMD EPYC, Intel Xeon).", "r²SCAN+rVV10 elastic constants in VASP, 6 runs (99 to 102 atoms): 1,173 to 2,458 s each on 16 vCPUs (AMD EPYC, Intel Xeon).", "HSE06 levels in VASP, 4 runs (99 to 102 atoms): 217 to 333 s each on 16 vCPUs (AMD EPYC, Intel Xeon).", "r²SCAN optical spectrum in VASP, 4 runs (99 to 102 atoms): 573 to 1,189 s each on 16 vCPUs (AMD EPYC, Intel Xeon)."]}